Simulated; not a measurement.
{"formula": "Ba2CeNbO6", "space_group": "C2/m", "property": "orbital make-up of the electronic states", "method": {"name": "r²SCAN+U (U = 1 eV on Ce), with Löwdin's projections of the states", "program": "dft", "known_error": "We haven't tested it with a U on an f shell, and without a U another choice of orbitals often changes a share by 10 to 60% of itself, and typically moves a centre by 0.1 eV, or by 0.3 for an early metal's d and 0.7 for a metal's p."}, "notes": ["The DFT code projects the states on free atoms' orbitals, made orthogonal by Löwdin's method, and our own script averages over energy, so counts and shares are approximate.", "A shell's centre is the mean energy of the middle 80% of its filled states, over all its element's atoms, and its marks are the means around their 10% and 90% points. Its count includes its share of the bonds, so a formally empty shell has one too.", "What a shell has below the lowest energy that is counted, as in the 2s bands of N, O and F, is left out, so its count can be short.", "Energies are from the valence-band top, and states are counted down to −12 eV, or −17 for Ba 5p. A shell may have gaps between its marks, so its centre is a mean and needn't be a level. Weight in a distant band can pull a mark far out, and the centre too.", "The U lowers the filled states of the shell that it acts on and raises the empty ones, so these figures depend on its size.", "The shares of the highest filled and the lowest empty state are means over any states that are degenerate with them. Those within 0.3 eV can differ, since a flatter band nearby can outweigh that state.", "The rest of the states lies in shells that aren't named, such as most elements' outer s, or in no orbital, as between the atoms. Most metals' empty p shells aren't projected on, so their neighbours' counts and shares take in part of that weight.", "The empty d shell of Ba is projected on for the shares, and not for the counts.", "The d shells of Ba and Ce are wide enough to take in part of the neighbours' states, so their weight in the filled states can be too high.", "These states are calculated without spin–orbit coupling, which would split Ba 5p and Ce 4f.", "The remaining notes are on the crystal's structure and ground state.", "In our tests on UO₂, CeO₂ and CeF₃, the gap in r²SCAN+U was about 1 to 3 eV too narrow (against the measured gaps in Chen and Kaltsoyannis, J. Phys. Chem. C 126, 11426, 2022; Lukens et al., Chemical Science, 2023; and Itoh et al., Journal of Luminescence, 2009).", "r²SCAN+U can choose the wrong magnetic order, or give one to a crystal that really has none."], "caution": "The crystal's structure or ground state is in some doubt; see the notes after the results.", "values": {"filled_shells": {"Ba 5p": {"electrons_per_atom": 5.9, "centre_eV": -13.74, "lower_mark_eV": -13.9, "upper_mark_eV": -13.1}, "Ce 5d": {"electrons_per_atom": 1.2, "centre_eV": -5.11, "lower_mark_eV": -6.6, "upper_mark_eV": -3.8}, "Ce 4f": {"electrons_per_atom": 1.3, "centre_eV": -0.51, "lower_mark_eV": -4.1, "upper_mark_eV": 0.0}, "Nb 4d": {"electrons_per_atom": 2.5, "centre_eV": -6.05, "lower_mark_eV": -6.6, "upper_mark_eV": -5.5}, "O 2p": {"electrons_per_atom": 5.0, "centre_eV": -4.52, "lower_mark_eV": -6.2, "upper_mark_eV": -3.4}}, "shares_within_0.3_eV_of_the_valence_band_top_percent": {"Ce 4f": 99, "Ba 5d": 1}, "shares_within_0.3_eV_of_the_conduction_band_bottom_percent": {"Nb 4d": 60, "Ce 5d": 21, "Ba 5d": 8, "O 2p": 7, "Ce 4f": 1, "the rest": 3}, "shares_of_the_highest_filled_state_percent": {"Ce 4f": 99, "the rest": 1}, "shares_of_the_lowest_empty_state_percent": {"Nb 4d": 62, "Ce 5d": 24, "Ba 5d": 8, "O 2p": 3, "the rest": 3}, "other_spins_edge_below_the_valence_band_top_eV": 3.09, "other_spins_edge_above_the_conduction_band_bottom_eV": 0.06, "top_and_bottom_have_opposite_spins": false}, "structure": {"cell": {"a": 10.5, "b": 6.072, "c": 6.138, "beta": 125.25}, "sites": [["Ba", "4i", 0.2484, 0, 0.7428], ["Ce", "2a", 0, 0, 0], ["Nb", "2d", 0, 0.5, 0.5], ["O", "4i", 0.2718, 0, 0.2048], ["O", "8j", 0.0365, 0.268, 0.3096]], "relaxed_in": "r²SCAN+U (U = 1 eV on Ce)", "starting_structure": "a calculated one from the Materials Project"}, "ground_state": {"method": "r²SCAN+U", "program": "dft", "energy_above_hull_meV_per_atom": 0, "magnetic_order": "ferromagnetic", "kind_of_order_is_decided_in_this_method": false}, "notes_on_the_results": {"notes": ["The highest energy at which Ba 5p holds most of the states is −13.55 eV, and the next band begins 6.65 eV above that.", "The remaining notes are on the crystal's structure and ground state.", "The magnetic order is undecided, since the lowest states are too close to rank with confidence.", "The electrons with a U may settle in several states, and this is the lowest that a search found in this cell."]}, "run_times": {"this_property": ["r²SCAN+U single point with density of states, 2 runs (10 atoms, 7×7×7 k-mesh, 13×13×13 k-mesh for the density of states, spin-polarised): 86 s to 2.0 min each on 16 vCPUs (AMD EPYC).", "Of these, the runs added for the analysis of the shells (methods run: r²SCAN+U) used 33 vCPU-minutes.", "Of these, the runs added for the analysis of the band edges (methods run: r²SCAN+U) used 23 vCPU-minutes.", "A calculation may also rest on runs that weren't added for it."]}}